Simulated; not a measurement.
{"formula": "PtHg", "space_group": "P4/mmm", "property": "the elastic constants, and the bulk, shear and Young's moduli, in HSE06+D3", "method": {"name": "small strains in HSE06, starting from the crystal as relaxed in HSE06+D3", "program": "dft", "run_in": "HSE06+D3", "as_run": ["The DFT code strained the relaxed crystal in HSE06+D3. Its stresses are corrected for a coarse k-mesh by runs of r²SCAN+rVV10. r²SCAN has next to no gap there, so that correction is rough."], "in_general": "The crystal is relaxed in HSE06, with D3 dispersion if its ground state is in HSE06+D3 or has layers, chains or molecules, and strained slightly along each independent direction, in its magnetic order. Each cell's atoms are relaxed on a coarse k-mesh, and r²SCAN's change of stress on a fine one corrects for that, except in magnetic, correlated or nearly gapless insulators. The moduli are Hill's means at 0 K. The DFT code relaxes the crystal and each strained cell's atoms, and gives the stresses. Our own scripts combine them and fit the constants.", "caveats": ["Those differ slightly, which adds to the error of any difference between the runs, and can by itself fail a check."]}, "caution": "Some of these results are doubtful; see the notes after them.", "values": {"bulk_modulus_in_HSE06+D3_in_GPa": 194, "shear_modulus_in_HSE06+D3_in_GPa": 54, "Young's_modulus_in_HSE06+D3_in_GPa": 149}, "structure": {"cell": {"a": 2.953, "c": 3.834}, "sites": [["Pt", "1a", 0, 0, 0], ["Hg", "1d", 0.5, 0.5, 0.5]], "relaxed_in": "HSE06+D3", "starting_structure": "a measured one from the Crystallography Open Database"}, "notes_on_the_results": {"notes": ["The DFT code strained the relaxed crystal in HSE06+D3. Its stresses are corrected for a coarse k-mesh by runs of r²SCAN+rVV10. r²SCAN has next to no gap there, so that correction is rough.", "Elastic constants in GPa (atoms relaxed under strains of about 2%, x along a and y in the plane of a and b): C₁₁ = 284, C₁₂ = 127, C₁₃ = 168, C₃₃ = 247, C₄₄ = 65.8, C₆₆ = 35.4.", "A polycrystal, by Hill's mean: bulk modulus 194 GPa, shear modulus 54.2 GPa, Young's modulus 149 GPa, Poisson's ratio 0.37.", "With 1,944 k-points on the coarse mesh in place of 1,372, the bulk and shear moduli are 194 and 53.6 GPa, and single strains' stiffnesses move by up to 3%.", "Held at the hybrid's lattice and not its own, and with its atoms relaxed, r²SCAN+rVV10 gives a bulk modulus of 213 GPa and a shear modulus of 49.5 GPa."], "on_the_method": {"caveats": ["With 1,944 k-points on the coarse mesh in place of 1,372, the bulk and shear moduli are 194 and 53.6 GPa, and single strains' stiffnesses move by up to 3%."]}}, "run_times": {"this_calculation": ["r²SCAN+rVV10 relaxation in a fixed cell for the elastic constants, 5 runs (2 atoms, 16,464 k-points, 1 step): 9 to 33 s each on 16 vCPUs (AMD EPYC), summing to 91 s.", "HSE06+D3 relaxation in a fixed cell for the elastic constants, 4 runs (2 atoms, 1,372 k-points, 1 step): 34 s to 2.4 min each on 16 vCPUs, summing to 4.6 min.", "r²SCAN+rVV10 single point for the elastic constants, 8 runs (2 atoms): from 4 s (1,372 k-points) to 13 s (1,944 k-points) on 4 vCPUs (AMD EPYC), summing to 61 s.", "r²SCAN+rVV10 single point for the elastic constants, 4 runs (2 atoms, 16,464 k-points): 6 to 16 s each on 16 vCPUs (AMD EPYC), summing to 38 s.", "HSE06+D3 single point for the elastic constants, 4 runs (2 atoms, 1,944 k-points): 69 s to 2.4 min each on 16 vCPUs (AMD EPYC), summing to 7.2 min.", "Together these used 3.8 vCPU-hours."]}}